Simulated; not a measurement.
{"formula": "CeMg2H7", "space_group": "P4_12_12", "property": "magnetic ordering temperature, exchange couplings and magnons", "method": {"name": "r²SCAN fit to collinear orders' energies, with a classical Monte Carlo", "program": "The DFT code and UppASD 6.0.2", "known_error": "Our tests had too few crystals with such spins to give its error."}, "notes": ["These values belong to the calculated collinear order, which may well not be the real one, and another order would have others.", "The couplings are from the energies of collinear orders, with the relaxed crystal held. 15 runs were made, in cells of up to 80 atoms. The k-meshes have 32 to 75 points.", "The Curie–Weiss temperature is much rougher than an ordering temperature, and can have the wrong sign where couplings compete.", "With the same couplings, quantum spins S would have mean-field and Curie–Weiss temperatures (S + 1)/S times as large as these classical ones.", "The remaining notes are on the crystal's structure and ground state.", "r²SCAN leaves the 4f electron of trivalent Ce at the Fermi level, which can make an insulator a metal. A partly filled 4f shell has several states in r²SCAN, and a calculation can end in one that is up to 0.1 eV per atom above the lowest.", "Beside the open 4f shell of trivalent Ce, Eu or Yb, the gap in r²SCAN usually opens at the 4f levels, and was 4 to 8 times too narrow in our tests on five oxides.", "r²SCAN can choose the wrong magnetic order, or give one to a crystal that really has none."], "caution": "Some of these results are doubtful; see the notes after them.", "structure": {"cell": {"a": 6.28, "c": 9.435}, "sites": [["Ce", "4a", 0.2277, 0.2277, 0], ["Mg", "8b", 0.025, 0.7372, 0.9004], ["H", "4a", 0.7413, 0.7413, 0], ["H", "8b", 0.0352, 0.9657, 0.3793], ["H", "8b", 0.0626, 0.4285, 0.8231], ["H", "8b", 0.1614, 0.6961, 0.5046]], "relaxed_in": "r²SCAN", "starting_structure": "a calculated one from the Materials Project"}, "values": {"curie_temperature_K": null}, "ground_state": {"method": "r²SCAN", "program": "dft", "energy_above_hull_meV_per_atom": 4, "magnetic_order": "ferromagnetic", "kind_of_order_is_decided_in_this_method": false}, "notes_on_the_results": {"notes": ["The fit is too poor for any of the figures below to be given as a value. Such a misfit comes from couplings of more than two spins, from orbitals that are filled differently in different orders, or from longer couplings than could be fitted.", "They are fitted to E = −Σ J e·e over pairs of unit vectors, so a positive J favours parallel spins. There are 7 couplings, out to 7.7 Å, which take in those of longer bonds. Of the couplings, 5 are too small to tell from none, and taken as none. The fit has no separate term for one bond within that reach. The fit misses the energies by 3.8 meV per spin, where those energies span 20 meV per spin. The spins are Ce 1.0 μB, by the orders' net moments. Spin–orbit coupling is left out, and the functional describes the f moments of Ce badly, so what follows may be far from the truth.", "The chief couplings in meV, each with the first atom's number of such neighbours: Ce–Ce +2.32 (4 at 6.49 Å), −3.85 (2 at 6.76 Å).", "All of one atom's couplings add up to: Ce +1.57 meV.", "Cooled in UppASD, the model ends in a spiral or canted state, 7.7 meV per spin below this order. That gain is 90.7% of the cooled state's energy. In that state the Ce–Ce pairs at 6.76 Å that are parallel in this order have a mean cosine of −1.00.", "In a classical Monte Carlo (UppASD) the cooled state orders at 47 K, against 66 K in mean field. That state isn't the collinear order that was calculated. The Curie–Weiss temperature is +6.1 K.", "The remaining notes are on the crystal's structure and ground state.", "The magnetic order is undecided, since the lowest states are too close to rank with confidence.", "The gap depends on the order: in r²SCAN and on the same k-points, another state, with opposed spins and no net moment, has a gap that is 0.08 eV wider."]}, "run_times": {"this_property": ["r²SCAN single point, 15 runs (spin-polarised): from 46 s (40 atoms, 75 k-points) to 9.9 min (80 atoms, 45 k-points) on 16 vCPUs (AMD EPYC), summing to 75 min.", "UppASD, classical Heisenberg Monte Carlo temperature scan with the model's ground state (4 spins and 12 couplings per cell, supercells of some thousands of spins): 34 s on 16 vCPUs (AMD EPYC).", "Together these used 20 vCPU-hours."]}}